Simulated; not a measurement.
{"formula": "Ba2CuTe2F2", "space_group": "P-4m2", "property": "orbital make-up of the electronic states", "method": {"name": "r²SCAN+rVV10, with Löwdin's projections of the states", "program": "our DFT code", "known_error": "In our tests on 61 crystals, our DFT code and VASP agreed within 0.05 eV on a centre and 1 point on a share nine times in ten, but another choice of orbitals often changes a share by 10 to 60% of itself, and typically moves a centre by 0.1 eV, or by 0.3 for an early metal's d and 0.7 for a metal's p."}, "notes": ["Our DFT code projects the states on free atoms' orbitals, made orthogonal by Löwdin's method, and our own script averages over energy, so counts and shares are approximate.", "A shell's centre is the mean energy of the middle 80% of its filled states, over all its element's atoms, and its marks are the means around their 10% and 90% points. Its count includes its share of the bonds, so a formally empty shell has one too.", "What a shell has below the lowest energy that is counted, as in the 2s bands of N, O and F, is left out, so its count can be short.", "Energies are from the Fermi level, and states are counted down to −12 eV, or −17 for Ba 5p and Te 5s. A shell may have gaps between its marks, so its centre is a mean and needn't be a level. Weight in a distant band can pull a mark far out, and the centre too.", "Densities of states are of both spins, and are converged to about 5%, except beside narrow peaks and in dips. Those at the Fermi level are averaged over about 0.1 eV, so beside a steep edge they take in its tail.", "The rest of the states lies in shells that aren't named, such as most elements' outer s, or in no orbital, as between the atoms. Most metals' empty p shells aren't projected on, so their neighbours' counts and shares take in part of that weight.", "The empty d shell of Ba is projected on for the shares, and not for the counts.", "The d shell of Ba is wide enough to take in part of the neighbours' states, so its weight at the Fermi level can be too high.", "These states are calculated without spin–orbit coupling, which would split Ba 5p and Te 5p."], "caution": "The crystal's structure or ground state is in some doubt; see the notes after the results.", "values": {"filled_shells": {"Ba 5p": {"electrons_per_atom": 6.0, "centre_eV": -12.62, "lower_mark_eV": -12.9, "upper_mark_eV": -11.5}, "Cu 3d": {"electrons_per_atom": 9.7, "centre_eV": -2.66, "lower_mark_eV": -3.4, "upper_mark_eV": -1.3}, "Te 5s": {"electrons_per_atom": 1.8, "centre_eV": -10.49, "lower_mark_eV": -11.5, "upper_mark_eV": -9.1}, "Te 5p": {"electrons_per_atom": 4.9, "centre_eV": -1.92, "lower_mark_eV": -3.9, "upper_mark_eV": -0.3}, "F 2p": {"electrons_per_atom": 5.7, "centre_eV": -5.1, "lower_mark_eV": -5.4, "upper_mark_eV": -4.8}}, "states_at_the_fermi_level_per_eV_per_atom": 0.54, "mean_states_per_eV_per_atom_in_ranges_from_the_fermi_level": {"−1.5 to 0 eV": 0.55, "−0.3 to 0 eV": 0.55, "0 to 0.3 eV": 0.45, "0 to 1.5 eV": 0.096}, "shares_at_the_fermi_level_percent": {"Te 5p": 69, "Cu 3d": 18, "Ba 5d": 7, "Te 5s": 2, "F 2p": 1, "the rest": 4}, "states_at_the_fermi_level_per_eV_per_atom_of_its_element": {"Ba 5d": 0.12, "Cu 3d": 0.67, "Te 5s": 0.029, "Te 5p": 1.3, "F 2p": 0.019}}, "structure": {"cell": {"a": 4.485, "c": 8.674}, "sites": [["Ba", "2g", 0, 0.5, 0.3359], ["Cu", "1a", 0, 0, 0], ["Te", "2g", 0, 0.5, 0.8532], ["F", "1c", 0.5, 0.5, 0.5], ["F", "1d", 0, 0, 0.5]], "relaxed_in": "r²SCAN+rVV10", "starting_structure": "a calculated one from the Open Quantum Materials Database"}, "ground_state": {"method": "r²SCAN+rVV10", "program": "our DFT code", "energy_above_hull_meV_per_atom": 33, "magnetic_order": "none"}, "notes_on_the_results": {"notes": ["Within 1.5 eV of the Fermi level the density of states, per eV and atom and averaged over about 0.1 eV, is highest (0.83) at −0.70 eV. It stays above half of that from −1.18 to +0.18 eV. Within 1.5 eV of the Fermi level it is lowest (0.000) at +1.30 eV.", "The remaining notes are on the crystal's structure and ground state.", "Spin–orbit coupling takes the ground state's density of states at the Fermi level from 0.54 to 0.38 per eV per atom. So large a change may come from a sharp peak, and is then unreliable."]}, "run_times": {"this_property": ["Our DFT code, r²SCAN+rVV10 single point with density of states, 2 runs (7 atoms, 256 k-points, 1,800-point k-mesh for the density of states): 23 to 24 s each on 16 vCPUs (AMD EPYC).", "Of these, the runs added for the analysis of the shells (methods run: r²SCAN+rVV10) used 6.1 vCPU-minutes.", "Of these, the runs added for the analysis of the Fermi level (methods run: r²SCAN+rVV10) used 6.4 vCPU-minutes.", "A calculation may also rest on runs that weren't added for it."]}}